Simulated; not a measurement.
{"formula": "MnIF2", "space_group": "C2/m", "property": "band gap", "method": {"name": "HSE06, without phonons or spin–orbit coupling", "program": "dft", "known_error": "In our tests HSE06 left no gap in two magnets that are measured to have one of about 1 eV or more."}, "notes": ["The calculation keeps the crystal's symmetry, so it could miss a gap that needs orbitals or charges to order, or atoms to pair.", "The remaining notes are on the crystal's structure and ground state.", "r²SCAN+U+rVV10 can choose the wrong magnetic order, or give one to a crystal that really has none."], "caution": "The crystal's structure or ground state is in some doubt; see the notes after the results.", "values": {"band_gap_eV": 0.0, "sizes_of_the_largest_moments_within_atomic_spheres_μB": {"Mn": 4.28}}, "structure": {"cell": {"a": 5.952, "b": 3.252, "c": 7.877, "beta": 90.94}, "sites": [["Mn", "2a", 0, 0, 0], ["I", "2c", 0, 0, 0.5], ["F", "4i", 0.3295, 0, 0.8827]], "relaxed_in": "r²SCAN+U+rVV10 (U = 1.7 eV on Mn)", "starting_structure": "a calculated one from the Alexandria database"}, "ground_state": {"method": "r²SCAN+U+rVV10", "program": "dft", "energy_above_hull_meV_per_atom": 158, "band_gap_eV": 0.0, "band_gap_with_spin_orbit_eV": 0.0, "magnetic_order": "ferromagnetic", "kind_of_order_is_decided_in_this_method": false}, "notes_on_the_results": {"notes": ["Neither spin has a gap at the Fermi level in HSE06.", "The remaining notes are on the crystal's structure and ground state.", "The crystal's relaxation began in space group R-3m with 4 atoms in the primitive cell, and didn't keep that symmetry.", "The magnetic order is undecided, since the lowest states are too close to rank with confidence.", "The crystal comes out as a metal with its U, which suits insulators: a U favours moments, and an order of charges or orbitals that would open a gap can be missed."]}, "run_times": {"this_property": ["HSE06 single point with band energies, 2 runs (4 atoms, 192 k-points, bands at 9 k-points, spin-polarised): 39 to 58 s each on 16 vCPUs (Intel Xeon).", "PBEsol+U single point, 2 runs (4 atoms, 30 k-points, spin-polarised): 5 to 6 s each on 4 vCPUs (Intel Xeon).", "PBEsol+U search for the lowest filling of the orbitals (4 atoms, 30 k-points, spin-polarised, light settings): 4 s on 4 vCPUs (Intel Xeon).", "Together these used 27 vCPU-minutes."]}}